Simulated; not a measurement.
{"formula": "InAlP2", "space_group": "I-42d", "property": "an insulator's optical gap, which is its quasiparticle gap less the exciton's binding", "method": {"name": "G₀W₀ with the Wannier–Mott model, starting from the crystal as relaxed in r²SCAN", "program": "dft", "as_run": ["Optical gap by G₀W₀, with the Wannier–Mott model in place of the Bethe–Salpeter equation, in the DFT code, from r²SCAN's states on its structure from r²SCAN. Spin–orbit coupling, phonons and the ions' screening are left out."], "by_quantity": ["optical gap: G₀W₀ and the Wannier–Mott model, for the lowest exciton, which may be dark or indirect; with the binding by the Wannier–Mott model"], "in_general": "The lowest singlet exciton's binding energy is taken off G₀W₀'s gap from r²SCAN, which copper can make 1 eV too low. Spin–orbit coupling, phonons and the ions' screening are left out. The result missed 45 measured optical gaps above 3 eV by 0.4 eV on average, against HSE06's 0.8. It was 0.3 eV too high in d⁰ and f⁰ oxides under 5 eV, probably partly because our basis is incomplete, and averaged 0.3 too low above 5 eV. The DFT code calculates the quasiparticle levels and solves the equation. Our own scripts extrapolate both in k-points and basis, subtract the binding from the gap, and use the Wannier–Mott formula for an exciton that is too wide.", "caveats": ["No parameter was fitted to measurement, but r²SCAN is G₀W₀'s usual start here because it came nearest to measured gaps in tests, which may have included this crystal.", "The real crystal is zinc blende with In and Al at random. This is an ordered model of it, of the chalcopyrite type."]}, "notes": ["Optical gap by G₀W₀, with the Wannier–Mott model in place of the Bethe–Salpeter equation, in the DFT code, from r²SCAN's states on its structure from r²SCAN. Spin–orbit coupling, phonons and the ions' screening are left out."], "values": {"optical_gap_by_G₀W₀_and_the_Wannier–Mott_model_in_eV": "2.53 (with the binding by the Wannier–Mott model)", "energy_of_the_lowest_direct_exciton_by_G₀W₀_and_the_Wannier–Mott_model_in_eV": 2.53, "excess_of_the_least_direct_gap_over_the_band_gap_by_G₀W₀_before_the_exciton_in_eV": 0, "binding_energy_of_the_exciton_that_the_optical_gap_counts_in_eV": "0.04 (by the Wannier–Mott model)", "band_gap_by_G₀W₀_before_the_exciton_in_eV": 2.57, "is_found_to_have_a_dark_or_weak_lowest_exciton_with_no_bright_line_within_0.4_eV_(counted_as_no_if_its_brightness_isn't_calculated)": false}, "structure": {"cell": {"a": 5.691, "c": 11.327}, "sites": [["In", "4a", 0, 0, 0], ["Al", "4b", 0, 0, 0.5], ["P", "8d", 0.2773, 0.25, 0.125]], "relaxed_in": "r²SCAN", "starting_structure": "a calculated one from the Alexandria database"}, "notes_on_the_results": {"notes": ["Band gap by G₀W₀: 2.57 eV, direct, at Γ.", "The bands' curvature at r²SCAN's least direct gap suggests an exciton with a radius of 25 Å, too wide for the equation's k-meshes, so the equation wasn't tried. The Wannier–Mott model stands in, with r²SCAN's masses and an electronic permittivity of 8.34 by perturbation theory. It gives a binding energy of 0.04 eV. The exciton's brightness isn't calculated.", "Optical gap: 2.53 eV, with a numerical error of about 0.06 eV.", "Spin–orbit coupling changes r²SCAN's gap by under 0.02 eV, which isn't included."], "on_the_method": {"caveats": ["The bands' curvature at r²SCAN's least direct gap suggests an exciton with a radius of 25 Å, too wide for the equation's k-meshes, so the equation wasn't tried. The Wannier–Mott model stands in, with r²SCAN's masses and an electronic permittivity of 8.34 by perturbation theory. It gives a binding energy of 0.04 eV."], "uncertainty_of_the_calculation": {"optical gap": "0.06 eV"}}}, "run_times": {"this_calculation": ["G₀W₀@r²SCAN quasiparticle energies with their ground state, 7 runs (8 atoms): from 11 s (4 k-points, 442 bands, 100 eV screening cutoff) to 75 s (75 k-points, 442 bands, 100 eV screening cutoff) on 4 vCPUs (AMD EPYC), summing to 4.3 min.", "r²SCAN single point with band energies, 2 runs (8 atoms): 9 s (75 k-points, bands at 15 k-points) and 11 s (200 k-points, bands at 53 k-points) on 4 vCPUs (AMD EPYC).", "r²SCAN DFPT permittivity and Born charges with their ground state (8 atoms, 147 k-points, 256-point k-mesh for the field's response in a reduced basis): 1.9 min on 16 vCPUs (Intel Xeon).", "r²SCAN+SOC single point with band energies (8 atoms, 75 k-points, with a search for the band edges over many further k-points): 10 s on 16 vCPUs (AMD EPYC).", "Together these used 52 vCPU-minutes."]}}